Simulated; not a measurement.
{"formula": "Ga3AlP4", "space_group": "I-42m", "property": "dielectric response", "method": {"name": "r²SCAN perturbation theory, at 0 K", "program": "dft", "known_error": "In our tests against measurements, in r²SCAN, electronic permittivities of main-group and closed-shell compounds were typically 4% too high (65 crystals), and static ones under 20 were 4% off (85, mostly measured at room temperature)."}, "notes": ["The indices and the reflectance, at normal incidence, hold well below the gap and above the vibrations, and the polarisability is by Clausius and Mossotti's relation.", "Tensors have x along a and y in the plane of a and b, and a Born tensor is that of the atom at its site's listed position, with a row for each direction of the field. An element's sites are numbered in the structure's order.", "The listed frequencies are harmonic, at Γ and transverse, with each degenerate set given once. Stability away from Γ wasn't calculated.", "The static permittivity is for a cell that keeps its shape, so it leaves out any part from a piezoelectric strain.", "The remaining notes are on the crystal's structure and ground state.", "The gap in r²SCAN is typically 20 to 30% too narrow, by our tests."], "values": {"static_permittivity": 10.9, "electronic_permittivity": 8.82, "ionic_permittivity": 2.08, "refractive_index": 2.97, "principal_refractive_indices": [2.97, 2.97, 2.97], "birefringence": 0.0, "reflectance_below_the_gap": 0.246, "electronic_polarisability_Å3_per_formula_unit": 28.1, "static_permittivity_tensor": [[10.9, 0, 0], [0, 10.9, 0], [0, 0, 10.9]], "electronic_permittivity_tensor": [[8.82, 0, 0], [0, 8.82, 0], [0, 0, 8.82]], "born_charges_e": [{"site": "Ga1", "mean": 2.18, "tensor": [[2.14, 0, 0], [0, 2.14, 0], [0, 0, 2.26]]}, {"site": "Ga2", "mean": 2.19, "tensor": [[2.21, -0.12, 0], [0.12, 2.21, 0], [0, 0, 2.14]]}, {"site": "Al", "mean": 2.17}, {"site": "P", "mean": -2.18, "tensor": [[-2.18, 0.02, 0.03], [0.02, -2.18, 0.03], [0.06, 0.06, -2.18]]}], "infrared_active_frequencies_cm-1": [115, 152, 161, 250, 285, 353, 356, 369, 429, 445], "permittivity_that_each_adds": [0.0, 0.01, 0.01, 0.06, 0.07, 0.69, 0.07, 0.43, 0.55, 0.18], "other_optical_frequencies_cm-1": [126, 325, 333, 367, 387], "highest_polar_longitudinal_frequency_cm-1": 463}, "structure": {"cell": {"a": 5.459, "c": 10.918}, "sites": [["Ga", "2a", 0, 0, 0], ["Ga", "4d", 0, 0.5, 0.25], ["Al", "2b", 0, 0, 0.5], ["P", "8i", 0.2502, 0.2502, 0.375]], "relaxed_in": "r²SCAN", "starting_structure": "a calculated one from the Alexandria database"}, "ground_state": {"method": "r²SCAN", "program": "dft", "energy_above_hull_meV_per_atom": 3, "magnetic_order": "none"}, "notes_on_the_results": {"notes": ["Of the 2.08 that the ions add to the mean permittivity, 0.69 comes from the vibration at 353 cm⁻¹ (kinetic energy 75% P and 25% Ga), 0.55 from that at 429 cm⁻¹ (51% Al and 48% P) and 0.43 from that at 369 cm⁻¹ (75% P and 22% Ga). The polar vibrations' mean frequency, weighted by what each adds and taken over inverse squares, is 377 cm⁻¹. That leaves out those under 285 cm⁻¹, which together add only 0.09.", "The lowest optical vibration's kinetic energy is 73% Ga and 21% P, and the highest one's 53% P and 47% Al."]}, "run_times": {"this_property": ["r²SCAN DFPT Γ-point phonons, permittivity and Born charges with their ground state (8 atoms, 5×5×5 k-mesh, 6×6×6 k-mesh for the field's response in a reduced basis): 2.1 min on 16 vCPUs (AMD EPYC)."]}}